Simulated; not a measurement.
{"formula": "TiNb2P", "space_group": "Cmcm", "property": "Bader charges", "method": {"name": "r²SCAN, with Bader's analysis of the density", "program": "our DFT code", "known_error": "In our tests on over 100 crystals, our DFT code's and VASP's mean charges of an element differed by 0.01 e in the median, and by about 0.3 e at most, in perchlorates, where our DFT code's match a calculation with all the electrons."}, "notes": ["A Bader charge is not an oxidation state: in a salt it's usually smaller, and in an alloy it also counts how the atoms share the space.", "Our own script averages the atoms' charges, and gives any maximum of the density on a bond between two like atoms of a non-metal or metalloid to those atoms.", "Electrons between the atoms, as in an electride, count as an atom's unless the density has a maximum there."], "values": {"mean_charges_e": {"Ti": 1.13, "Nb": 0.32, "P": -1.78}, "mean_basin_volumes_Å3": {"Ti": 11.9, "Nb": 17.6, "P": 18.5}}, "structure": {"cell": {"a": 3.426, "b": 9.601, "c": 7.976}, "sites": [["Ti", "4c", 0, 0.0439, 0.25], ["Nb", "8f", 0, 0.3559, 0.0541], ["P", "4c", 0, 0.7513, 0.25]], "relaxed_in": "r²SCAN", "starting_structure": "a calculated one from the Alexandria database"}, "ground_state": {"method": "r²SCAN", "program": "our DFT code", "energy_above_hull_meV_per_atom": 56, "magnetic_order": "none"}, "run_times": {"this_property": ["Our DFT code, r²SCAN single point with Bader charges (8 atoms, 750 k-points): 18 s on 4 vCPUs (AMD EPYC)."]}}